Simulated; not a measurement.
{"formula": "Sc5Ti", "space_group": "Cmmm", "property": "plasma frequency and Fermi velocity", "method": {"name": "r²SCAN", "program": "The DFT code and BoltzTraP2 26.3.1", "known_error": "In our tests on 28 metals, its plasma frequencies missed the measured ones by 13% in the median and were mostly too high, most of all in the magnets Fe and FeSn, at 1.7 and 2.6 times the measured."}, "notes": ["BoltzTraP2 interpolated the bands from 240 irreducible k-points. The sums over the Fermi surface are at 300 K, without spin–orbit coupling. The plasma frequency is Drude's, unscreened. All electrons are taken to have one mean free path λ, which isn't calculated. Correlations that make electrons heavier are left out.", "These are the figures of the magnetic order that is given, and can change much with that order.", "The remaining notes are on the crystal's structure and ground state.", "r²SCAN can give a metal moments that are too large, or that the real one lacks, and can choose the wrong order."], "structure": {"cell": {"a": 4.791, "b": 12.473, "c": 4.791}, "sites": [["Sc", "2a", 0, 0, 0], ["Sc", "4i", 0, 0.3357, 0], ["Sc", "4j", 0, 0.1644, 0.5], ["Ti", "2c", 0.5, 0, 0.5]], "relaxed_in": "r²SCAN", "starting_structure": "a calculated one from the Alexandria database"}, "values": {"plasma_frequency_eV": 2.01, "rms_fermi_velocity_1e5_m_per_s": 2.0, "resistivity_times_mean_free_path_1e-16_ohm_m2": 27.2, "lowest_plasma_frequency_eV": 1.76, "highest_plasma_frequency_eV": 2.13, "resistivity_times_mean_free_path_along_best_axis_1e-16_ohm_m2": 24.3, "resistivity_times_mean_free_path_along_worst_axis_1e-16_ohm_m2": 35.5, "spin_polarisation_of_current_percent": -29}, "ground_state": {"method": "r²SCAN", "program": "dft", "energy_above_hull_meV_per_atom": 108, "magnetic_order": "ferromagnetic"}, "notes_on_the_results": {"notes": ["The plasma frequency is 2.13 eV along c, 2.12 along a and 1.76 along b, with a root mean square of 2.01.", "The resistivity times λ is 24.3 × 10⁻¹⁶ Ω m² along a, 24.3 along c and 35.5 along b, with a harmonic mean of 27.2.", "The mean plasma frequency is 1.20 eV for the majority spin and 1.61 eV for the minority spin, which add in squares. In these sums the two spins have 0.58 and 0.34 states per eV and atom, with root-mean-square velocities of 1.51 and 2.63 × 10⁵ m/s. With one relaxation time, the current's spin polarisation is 29%, in favour of the minority spin."]}, "run_times": {"this_property": ["r²SCAN single point with band energies, 3 runs (6 atoms, 672 k-points, spin-polarised): from 21 s (bands at 240 k-points) to 30 s (bands at 102 k-points) on 16 vCPUs, summing to 73 s.", "BoltzTraP2, band interpolation and Boltzmann transport, 2 runs (6 atoms): 7 s (16 bands, 102 irreducible k-points) and 8 s (15 bands, 240 irreducible k-points) on 4 vCPUs (Intel Xeon).", "Together these used 20 vCPU-minutes."]}}